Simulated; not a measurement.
{"formula": "Zn2TiWO6", "space_group": "R3", "property": "electric field gradients and quadrupole couplings", "method": {"name": "r²SCAN+U (U = 1.4 eV on Ti and 3 eV on W)", "program": "dft", "known_error": "In our tests on 74 crystals, none a known magnet or with a U, 83 quadrupole couplings lay typically 10% from the measured ones, but small ones can be far off, and in four salts with nearly degenerate d orbitals Fe's Mössbauer splittings were mostly 1.6 to 3 times too large."}, "notes": ["The gradients are for atoms at rest. Vzz is the tensor's principal value of largest size. A coupling is the size of eQVzz/h, for the isotope's tabulated quadrupole moment Q (Stone, IAEA, INDC(NDS)-0833, 2021). A site's number counts its element's sites in the structure's order.", "Spin–orbit coupling is left out, which can move the gradients at and beside W. In our tests it moved some heavy elements' by next to nothing, and Bi's in Bi₂Se₃ by over half.", "We haven't compared a gradient at W with measurement, so the known error doesn't cover it.", "The gradients are those of the magnetic state, whose order, uneven filling of the orbitals or slight distortion can give a site a gradient or an asymmetry that the structure's symmetry forbids. Where it makes a site's atoms differ, the largest is given. An NQR line leaves out the hyperfine field of that order, which would split it.", "The remaining notes are on the crystal's structure and ground state.", "The gap in r²SCAN+U may be too narrow, but a U on Mo or W can also open a gap in a crystal that is really a metal.", "The magnetic orders were compared without spin–orbit coupling, which is strong on W, and can change which is lowest.", "r²SCAN+U can choose the wrong magnetic order, or give one to a crystal that really has none."], "caution": "The crystal's structure or ground state is in some doubt; see the notes after the results.", "values": {"sites": {"Zn1": {"Vzz_1e21_V_per_m2": 5.87, "asymmetry": 0.0, "Vzz_axis": "along c", "isotope": "67Zn", "quadrupole_coupling_size_MHz": 17.3, "highest_NQR_line_MHz": 5.19}, "Zn2": {"Vzz_1e21_V_per_m2": 10.9, "asymmetry": 0.0, "Vzz_axis": "along c", "isotope": "67Zn", "quadrupole_coupling_size_MHz": 32.2, "highest_NQR_line_MHz": 9.67}, "Ti": {"Vzz_1e21_V_per_m2": -0.41, "asymmetry": 0.0, "isotope": "49Ti", "quadrupole_coupling_size_MHz": 2.46, "highest_NQR_line_MHz": 0.527}, "W": {"Vzz_1e21_V_per_m2": 32.2, "asymmetry": 0.0}, "O1": {"Vzz_1e21_V_per_m2": -3.55, "asymmetry": 0.09, "isotope": "17O", "quadrupole_coupling_size_MHz": 2.2, "highest_NQR_line_MHz": 0.659}, "O2": {"Vzz_1e21_V_per_m2": -3.07, "asymmetry": 0.79, "isotope": "17O", "quadrupole_coupling_size_MHz": 1.9, "highest_NQR_line_MHz": 0.52}}}, "structure": {"cell": {"a": 5.163, "c": 13.886}, "sites": [["Zn", "3a", 0, 0, 0], ["Zn", "3a", 0, 0, 0.4885], ["Ti", "3a", 0, 0, 0.2184], ["W", "3a", 0, 0, 0.715], ["O", "9b", -0.0036, 0.6303, 0.9573], ["O", "9b", 0.0438, 0.3509, 0.793]], "relaxed_in": "r²SCAN+U (U = 1.4 eV on Ti and 3 eV on W)", "starting_structure": "a calculated one from the Alexandria database"}, "ground_state": {"method": "r²SCAN+U", "program": "dft", "energy_above_hull_meV_per_atom": 81, "magnetic_order": "antiferromagnetic"}, "notes_on_the_results": {"notes": ["The remaining notes are on the crystal's structure and ground state.", "The lowest calculated mixture of competing phases rests on the fitted energy of W, with which that metal's compounds are usually off by 0.1 eV for each of its atoms, and seldom by over 0.3. Alloys and other metal-rich compounds of W are left out in r²SCAN+U, and one of them might lower the mixture.", "The electrons with a U may settle in several states, and this is the lowest that a search found in this cell."]}, "run_times": {"this_property": ["r²SCAN+U single point with electric field gradients (20 atoms, 196 k-points, spin-polarised): 21 s on 16 vCPUs (AMD EPYC)."]}}